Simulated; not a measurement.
{"formula": "ZnPdPt2O6", "space_group": "Cmmm", "property": "surface energy and band edges", "of": {"face": "(0 1 0)", "termination": "half a plane of ZnPd, with 2 O at 1.28 Å beneath it as cut"}, "method": {"name": "r²SCAN on a slab, with HSE06 for the band edges that are marked so", "program": "dft", "known_error": "In our tests on ten faces, ionisation energies were on average 0.4 eV off in HSE06 and 0.8 in r²SCAN, and up to 1.1 and 1.7 too low (MgO), and seven faces' affinities 0.3 and 0.4 eV off on average, and up to 0.9 and 1.2; the surface energy is untested."}, "notes": ["The band edges are the crystal's own, and leave out the face's states in the gap.", "The cut leaves half of one plane on each side, and a face that ends in a whole plane can have very different values.", "The cut breaks 17.9 Zn–O (2.17 to 2.42 Å) and 8.9 Pd–O (1.97 Å) bonds per nm², for the two new faces together.", "The slab is bare and stoichiometric. A learned potential (PET-OMat) chose its cut and starting positions, from which r²SCAN relaxed it, with its middle held. A reconstruction may have been missed.", "The values leave out spin–orbit coupling.", "The remaining notes are on the crystal's structure and ground state.", "The gap of an oxide of Zn, Cd, In or tetravalent Sn in r²SCAN is often half the real one."], "caution": "Some of these results are doubtful; see the notes after them.", "values": {"surface_energy_J_per_m2": 1.81, "ionisation_energy_eV": 3.79, "electron_affinity_eV": 2.79, "ionisation_energy_hse06_eV": 4.08, "electron_affinity_hse06_eV": 1.9, "gap_at_face_eV": 0.15, "empty_surface_states_below_conduction_bottom_eV": 0.85, "tensile_surface_stress_averaged_over_directions_N_per_m": -1.0, "outer_atoms_move_out_from_slab_middle_A": {"Zn": -0.72, "Pd": -0.1}}, "structure": {"cell": {"a": 7.097, "b": 9.95, "c": 3.156}, "sites": [["Zn", "2a", 0, 0, 0], ["Pd", "2b", 0.5, 0, 0], ["Pt", "4f", 0.25, 0.25, 0.5], ["O", "4j", 0, 0.1494, 0.5], ["O", "8p", 0.2108, 0.3719, 0]], "relaxed_in": "r²SCAN", "starting_structure": "a calculated one, made by putting other elements into a structure from the Materials Project or the Crystallography Open Database and relaxing it with the learned potential PET-OMat", "slab": {"atoms": 100, "thickness_A": 24.9, "surface_cell": {"a": 6.31, "b": 7.1, "gamma": 90.0}}}, "ground_state": {"method": "r²SCAN", "program": "dft", "energy_above_hull_meV_per_atom": 0, "magnetic_order": "none"}, "notes_on_the_results": {"notes": ["HSE06 changes the step in potential across the face by 0.5 eV, far more than usual, so its band edges are less sure."]}, "run_times": {"this_property": ["The learned potential PET-OMat, first guess at the structure, which DFT may not use (10 atoms): 9 s on 4 vCPUs (Intel Xeon).", "The learned potential PET-OMat, screening and relaxations of candidate slabs, 3 runs (at most 128 atoms): from 1.7 min (1 face) to 9.3 min (13 faces) on 16 vCPUs (AMD EPYC), summing to 13 min.", "r²SCAN relaxation in a fixed cell (40 atoms, 9 k-points, cell with vacuum, 6 steps): 53 s on 4 vCPUs (Intel Xeon Platinum 8488C).", "r²SCAN single point, 3 runs: from 7 s (10 atoms, 325 k-points) to 57 s (40 atoms, 25 k-points, cell with vacuum) on 4 vCPUs, summing to 1.9 min.", "r²SCAN relaxation in a fixed cell, 5 runs (cell with vacuum): from 25 s (60 atoms, 9 k-points, 5 steps) to 2.4 min (80 atoms, 16 k-points, 6 steps) on 16 vCPUs (Intel Xeon), summing to 5.8 min.", "r²SCAN single point, 10 runs: from 5 s (20 atoms, 150 k-points) to 2.5 min (40 atoms, 162 k-points, cell with vacuum) on 16 vCPUs, summing to 9.0 min.", "r²SCAN single point, 3 runs: from 11 s (10 atoms, 140 k-points) to 41 s (40 atoms, 9 k-points, cell with vacuum) on 4 vCPUs (Intel Xeon), summing to 79 s.", "r²SCAN single point with band energies, 3 runs (cell with vacuum): from 59 s (60 atoms, 25 k-points, bands at 13 k-points) to 1.8 min (80 atoms, 25 k-points, bands at 20 k-points) on 16 vCPUs (Intel Xeon), summing to 4.5 min.", "r²SCAN single point with band energies, 2 runs (10 atoms, bands at 1 k-point): 8 s (105 k-points) and 10 s (150 k-points) on 4 vCPUs (Intel Xeon).", "HSE06 single point with band energies (10 atoms, 150 k-points, bands at 3 k-points): 13 s on 16 vCPUs (Intel Xeon 6975P-C).", "HSE06 single point, 3 runs (9 k-points, cell with vacuum): from 85 s (40 atoms) to 3.0 min (60 atoms) on 16 vCPUs (Intel Xeon), summing to 6.8 min.", "Together these used 11 vCPU-hours.", "These runs were for 4 cuts of its faces together."]}}